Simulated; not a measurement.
{"formula": "Cu3Mo2O9", "space_group": "P-1", "property": "magnetic ground state among collinear orders", "method": {"name": "r²SCAN", "program": "dft", "known_error": "On insulators without a U in our tests, it told rightly whether a magnet has a net moment or is an antiferromagnet in 124 of 135, missed measured ordered moments by 0.4 μB on average, and gave an order to 9 of 22 that really have none."}, "notes": ["The moments are spins alone, and a site's is that within a sphere whose radius is about 0.4 of its atom's shortest bond.", "A label such as Cu1 counts that element's sites, in the structure's order."], "caution": "Some of these results are doubtful; see the notes after them.", "structure": {"cell": {"a": 7.274, "b": 7.779, "c": 8.066, "alpha": 66.25, "beta": 89.91, "gamma": 66.54}, "sites": [["Cu", "2i", 0.0691, 0.1537, 0.4751], ["Cu", "2i", 0.1311, 0.7847, 0.9085], ["Cu", "2i", 0.2895, 0.905, 0.2689], ["Mo", "2i", 0.2042, 0.285, 0.8125], ["Mo", "2i", 0.4381, 0.3292, 0.2921], ["O", "2i", 0.0287, 0.0185, 0.3346], ["O", "2i", 0.1225, 0.5397, 0.7856], ["O", "2i", 0.0923, 0.2896, 0.6178], ["O", "2i", 0.1371, 0.1271, 0.0227], ["O", "2i", 0.2566, 0.5941, 0.1625], ["O", "2i", 0.3073, 0.1705, 0.3593], ["O", "2i", 0.3885, 0.7599, 0.8407], ["O", "2i", 0.4231, 0.6969, 0.5134], ["O", "2i", 0.4686, 0.1776, 0.8272]], "relaxed_in": "r²SCAN", "starting_structure": "a calculated one from the Materials Project"}, "values": {"magnetic_order": "antiferromagnetic", "kind_of_order_is_decided_in_this_method": true, "net_moment_μB_per_formula_unit": 0.0, "site_moments_μB": {"Cu1": [0.63, -0.63], "Cu2": [0.63, -0.63], "Cu3": [0.65, -0.65], "O1": [0.2, -0.2], "O5": [0.03, -0.03], "O7": [0.03, -0.03], "O8": [0.04, -0.04], "O9": [0.04, -0.04]}, "list_of_orders": [{"order": "the ground state's order (spins opposed in none of the Cu1–Cu1 pairs at 2.85 Å, all of the Cu2–Cu3 pairs at 2.91 Å and none at 3.67 Å)", "energy_meV_per_magnetic_atom": -14.2}, {"order": "spins opposed in all of the Cu1–Cu1 pairs at 2.85 Å, none of the Cu2–Cu3 pairs at 2.91 Å and none at 3.67 Å", "energy_meV_per_magnetic_atom": -13.8}, {"order": "spins opposed in all of the Cu1–Cu1 pairs at 2.85 Å, none of the Cu2–Cu3 pairs at 2.91 Å and all at 3.67 Å", "energy_meV_per_magnetic_atom": -13.7}, {"order": "parallel spins", "energy_meV_per_magnetic_atom": 0}]}, "ground_state": {"method": "r²SCAN", "program": "dft", "energy_above_hull_meV_per_atom": 2}, "notes_on_the_results": {"notes": ["By their coarse meshes of k-points, the list's energies can be several meV off.", "Spins are parallel out to 2.83 Å, and opposed in all of the Cu2–Cu3 pairs at 2.93 Å and in none of the Cu1–Cu3 pairs at 3.03 Å.", "This is the lowest state found from 44 collinear starts. The list's distances and energies, per Cu, are from rougher runs with fewer k-points, on the structure relaxed from parallel spins. With the two compared states relaxed and with the full k-points, this state lies 17.6 meV per Cu below parallel spins. The list leaves out further states, from −13.5 up.", "Without a U, the gap in r²SCAN of a compound with moments on an open d shell can be several times too narrow."]}}